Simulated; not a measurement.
{"formula": "TbPtAl", "space_group": "Pnma", "property": "orbital make-up of the electronic states", "method": {"name": "r²SCAN, with Löwdin's projections of the states", "program": "our DFT code", "known_error": "In our tests on 61 crystals, our DFT code and VASP agreed within 0.05 eV on a centre and 1 point on a share nine times in ten, but another choice of orbitals often changes a share by 10 to 60% of itself, and typically moves a centre by 0.1 eV, or by 0.3 for an early metal's d and 0.7 for a metal's p."}, "notes": ["Our DFT code projects the states on free atoms' orbitals, made orthogonal by Löwdin's method, and our own script averages over energy, so counts and shares are approximate.", "A shell's centre is the mean energy of the middle 80% of its filled states, over all its element's atoms, and its marks are the means around their 10% and 90% points. Its count includes its share of the bonds, so a formally empty shell has one too.", "Energies are from the Fermi level, and states are counted down to −12 eV, or −17 for Tb 5d and Al 3p. A shell may have gaps between its marks, so its centre is a mean and needn't be a level. Weight in a distant band can pull a mark far out, and the centre too.", "Densities of states are of both spins, and are converged to about 5%, except beside narrow peaks and in dips. Those at the Fermi level are averaged over about 0.1 eV, so beside a steep edge they take in its tail.", "The rest of the states lies in shells that aren't named, such as most elements' outer s, or in no orbital, as between the atoms. Most metals' empty p shells aren't projected on, so their neighbours' counts and shares take in part of that weight.", "The d shell of Tb is wide enough to take in part of the neighbours' states, so its weight in the filled states and at the Fermi level can be too high.", "These states are calculated without spin–orbit coupling, which would split Pt 5d.", "The remaining notes are on the crystal's structure and ground state.", "Tb is calculated as trivalent, with its 4f electrons held in the core, so their moment and levels are left out. Its PAW file is pslibrary's, regenerated with an added f projector that was set by agreement with VASP.", "The ground state's values with spin–orbit coupling are our DFT code's without it, plus the changes that VASP finds in r²SCAN, since our DFT code can't add it with our PAW files that hold 4f electrons in the core."], "caution": "The crystal's structure or ground state is in some doubt; see the notes after the results.", "structure": {"cell": {"a": 6.913, "b": 4.421, "c": 7.718}, "sites": [["Tb", "4c", 0.03, 0.25, 0.181], ["Pt", "4c", 0.274, 0.25, 0.8836], ["Al", "4c", 0.1435, 0.25, 0.5643]], "relaxed_in": "r²SCAN", "starting_structure": "a calculated one from the Materials Project"}, "values": {"filled_shells": {"Tb 5d": {"electrons_per_atom": 2.1, "centre_eV": -2.89, "lower_mark_eV": -6.0, "upper_mark_eV": -0.5}, "Pt 5d": {"electrons_per_atom": 9.0, "centre_eV": -4.02, "lower_mark_eV": -5.1, "upper_mark_eV": -2.9}, "Al 3p": {"electrons_per_atom": 2.2, "centre_eV": -3.14, "lower_mark_eV": -6.3, "upper_mark_eV": -0.6}}, "states_at_the_fermi_level_per_eV_per_atom": 0.47, "mean_states_per_eV_per_atom_in_ranges_from_the_fermi_level": {"−1.5 to 0 eV": 0.47, "−0.3 to 0 eV": 0.37, "0 to 0.3 eV": 0.56, "0 to 1.5 eV": 0.5}, "shares_at_the_fermi_level_percent": {"Tb 5d": 42, "Al 3p": 31, "Pt 5d": 11, "the rest": 16}, "states_at_the_fermi_level_per_eV_per_atom_of_its_element": {"Tb 5d": 0.59, "Pt 5d": 0.15, "Al 3p": 0.43}}, "ground_state": {"method": "r²SCAN", "program": "our DFT code", "energy_above_hull_meV_per_atom": 0, "magnetic_order_without_4f_moments": "none"}, "notes_on_the_results": {"notes": ["Within 1.5 eV of the Fermi level the density of states, per eV and atom and averaged over about 0.1 eV, is highest (0.99) at the upper end of that range. Within 1.5 eV of the Fermi level it is lowest (0.29) at the lower end of that range.", "The remaining notes are on the crystal's structure and ground state.", "Learned potentials relaxed some other structures of this formula and put them higher, and DFT didn't calculate them, so one may still be lower."]}, "run_times": {"this_property": ["Our DFT code, r²SCAN single point with density of states (12 atoms, 200 k-points, 1,350-point k-mesh for the density of states): 30 s on 16 vCPUs (AMD EPYC)."]}}